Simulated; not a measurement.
{"material": "A monolayer of PbGeSSe (Ge and Se above, Pb and S below), of SnS's type", "series": ["Monolayers of SnS's type, with X and Se above, Pb and S below: the element X changes", "Monolayers of SnS's type, with Ge and Se above, X and S below: the element X changes", "Monolayers of SnS's type, with Ge and X above, Pb and S below: the element X changes", "Monolayers of SnS's type, with Ge and Se above, Pb and X below: the element X changes"], "method": "Plane-wave PAW DFT in VASP, with static nuclei and a dipole correction, for a free-standing layer. It's relaxed in r²SCAN+rVV10 at 600 eV and 10×10 k-points, and everything is relaxed again in each of r²SCAN, PBEsol and LDA. The polar form's lattice is relaxed. HSE06 gives single points on the r²SCAN+rVV10 structures, at 350 eV and 8×8 k-points. Levels are generalised Kohn–Sham ones, on the mesh and the lines of symmetry, or for HSE06 on its mesh and at the main method's edges and valleys. Spin–orbit coupling is left out unless it's named, and starts with spin were tried in r²SCAN+rVV10. The layer's type of structure is assumed, and it may never have been made in that form. The polar form is tested by shaking it and relaxing it again without symmetry, in one cell. A reversal is the same in every cell, on the polar form's lattice. Its path is a climbing-image elastic band without symmetry, by way of the lowest of several forms that lie midway between the polarities. Any other of those that lies under that band's top gets a band too, and the lowest top, to within 1%, is the barrier. It's tested for a lower way beside it, by its curvatures or, if it's a midway form, by a shake. HSE06's barrier is only the highest of its energies at the summits and wells of r²SCAN+rVV10's path, and not its own saddle's. Real layers switch by nuclei and moving walls, so the barrier gives no coercive field or Curie temperature. The FFT grids are set by hand, so that compared runs share them, and VASP warns wherever one is under its accurate size.", "definitions": "The layer has two puckered planes, in a rectangular cell of 4 atoms. Its polar shift is the metals' along x (armchair), against the chalcogens that they face across the layer. The polarisation is the dipole per area, from Berry phases on the straight way from no shift, and the effective charge is a metal's share of that dipole over the shift. The potential's step is the electrostatic potential in the vacuum above less that below, and so is positive where the dipole points up. An electron's vacuum level is that much higher below than above. The barrier is the top of the path over the polar form, with that form's lattice held. A free lattice could instead turn its polar axis by way of the form with the shift along the diagonal, which lies far lower.", "known_errors": ["Against measurements, r²SCAN+rVV10's mean absolute error, as a share of their mean, is 0.4% for lattice constants (16 values; 8% in changes between like cases, with 15 of 16 the right way; mark met); 21% for polar displacements in the types of NbOI₂ and CuInP₂S₆ (8 values, mostly too low; 33% in changes between like cases, with 5 of 5 the right way; mark missed); 5% for the metals' pairing in NbOI₂'s type (3 values, mostly too high; 16% in changes between like cases, with 3 of 3 the right way; mark met); and it's right on whether one cell is polar, antipolar or centred for 17 of 17 compounds (mark met). The marks are our own, and were set beforehand. Nearly all those measurements are of bulk crystals, and some at room temperature. They don't include the lattices of SnS, SnSe, GeS or GeSe, on which the methods differ far more.", "Polarisations and barriers weren't checked against measurements. In an early sample of these monolayers, r²SCAN+rVV10's barriers differ from the RPA's by 4.6% (4 cases, mostly above, and 8% at worst). A barrier depends steeply on the lattice. Repeats with other shakes and four times the search found no lower form, and moved the relaxed barriers by up to 0.2 meV a cell in SnS, GeSe and In₂Se₃, and 2.5 meV (0.9%) in CuInP₂S₆.", "In an early sample, Quantum ESPRESSO differs from VASP by 0.1% (2 cases, mostly below, and 0.8% at worst) in the polarisation, and 3.0% (2 cases, and 47% at worst) in the barrier. Each such percentage is the sum of the differences' sizes over the sum of the values'. A later case can differ by more than the sample's worst.", "Band edges and gaps weren't checked against measurements. These methods' gaps, HSE06's included, are usually under a free layer's quasiparticle gap.", "That coupling would move an edge on those atoms by tenths of an eV, and usually narrow the gap."], "verdict": {"r²SCAN+rVV10": "The polar form is a local minimum.", "r²SCAN": "The polar form is a local minimum.", "PBEsol": "The polar form is a local minimum.", "LDA": "The polar form is a local minimum.", "methods_agree_on_whether_it_has_a_stable_polar_form": "yes"}, "form_relaxed_from_a_polar_start": {"r²SCAN+rVV10": {"lattice_A": [4.321, 4.031], "thickness_A": 2.73, "polar_shift_A": 0.336}, "r²SCAN": {"lattice_A": [4.391, 4.034], "thickness_A": 2.72, "polar_shift_A": 0.383}, "PBEsol": {"lattice_A": [4.168, 4.051], "thickness_A": 2.75, "polar_shift_A": 0.211}, "LDA": {"lattice_A": [4.118, 4.015], "thickness_A": 2.74, "polar_shift_A": 0.196}, "r²SCAN+rVV10_bonds_A": ["Pb: 1 Se at 2.76, 2 S at 2.81, 2 S at 3.14", "Ge: 1 S at 2.39, 2 Se at 2.65, 2 Se at 3.30"], "polarisation_pC_per_m": {"r²SCAN+rVV10": 290.0, "r²SCAN": 314.0, "PBEsol": 203.0, "LDA": 199.0, "HSE06": 286.0}, "effective_charge_e": {"r²SCAN+rVV10": 4.7, "r²SCAN": 4.5, "PBEsol": 5.1, "LDA": 5.3, "HSE06": 4.6}, "potential's_step_V": {"r²SCAN+rVV10": -1.259, "r²SCAN": -1.259, "PBEsol": -1.105, "LDA": -1.065, "HSE06": -1.286}, "gap_eV": {"r²SCAN+rVV10": 1.345, "r²SCAN": 1.402, "PBEsol": 1.028, "LDA": 0.974, "HSE06": 1.585}, "valence_and_conduction_edges_against_the_vacuum_above_eV": {"r²SCAN+rVV10": [-5.087, -3.742], "r²SCAN": [-5.144, -3.743], "PBEsol": [-4.834, -3.806], "LDA": [-4.94, -3.965], "HSE06": [-5.224, -3.639]}, "their_places": {"r²SCAN+rVV10": ["0.10 of the way from X to S", "0.90 of the way from Γ to Y"], "HSE06": ["0.89 of the way from Γ to X", "0.90 of the way from Γ to Y"]}}, "other_forms'_energies_on_that_lattice_meV_per_cell": {"with no polar shift": {"r²SCAN+rVV10": 120.42, "r²SCAN": 162.08, "PBEsol": 31.17, "LDA": 25.45, "HSE06": 114.5}, "with the shift turned along y": {"r²SCAN+rVV10": 86.09, "r²SCAN": 122.06, "PBEsol": 17.19, "LDA": 13.88}, "with the cell's two metals shifted opposite ways": {"r²SCAN+rVV10": "relaxes to the polar form", "r²SCAN": "relaxes to the polar form", "PBEsol": "relaxes to the polar form", "LDA": "relaxes to the polar form"}, "relaxed from a start with the two planes slid opposite ways, and the metals close together between the chalcogens": {"r²SCAN+rVV10": 353.67, "r²SCAN": 332.07, "PBEsol": 396.47, "LDA": 417.97}}, "other_forms'_energies_on_their_own_lattices_meV_per_cell": {"with no polar shift": {"r²SCAN+rVV10": 72.26, "r²SCAN": 88.74, "PBEsol": 22.59, "LDA": 18.82}, "with the shift along the diagonal": {"r²SCAN+rVV10": 19.87, "r²SCAN": 26.29, "PBEsol": 4.52, "LDA": 3.84}}, "reversal_with_the_lattice_held": {"barrier_meV_per_cell": {"r²SCAN+rVV10": 86.11, "r²SCAN": 122.19, "PBEsol": 17.17, "LDA": 13.86, "HSE06": 83.99}, "methods_agree_that_the_top_is_above_the_polar_form": "yes", "route": {"r²SCAN+rVV10": "Relaxed along its whole length. At its top the shift is turned along y.", "r²SCAN": "Relaxed along its whole length. At its top the shift is turned along y.", "PBEsol": "Relaxed along its whole length. At its top the shift is turned along y.", "LDA": "Relaxed along its whole length. At its top the shift is turned along y."}, "r²SCAN+rVV10_path": {"distance_over_all_atoms_A": [0.0, 0.09, 0.17, 0.28, 0.37, 0.47, 0.61, 0.7, 0.83, 0.94], "energy_meV_per_cell": [0.0, 9.2, 27.5, 57.9, 77.2, 86.1, 70.8, 46.2, 12.6, -0.1], "polar_shift_A": [0.34, 0.28, 0.24, 0.16, 0.09, 0.0, -0.12, -0.19, -0.28, -0.34], "bonds_at_the_top_A": ["Pb: 1 Se at 2.74, 1 S at 2.89, 1 S at 2.90, 1 S at 3.03, 1 S at 3.04", "Ge: 1 S at 2.37, 2 Se at 2.73, 2 Se at 3.20"], "largest_force_left_at_the_top_eV_per_A": 0.006}}, "other_forms_in_larger_cells": {"search": "The learned potential PET-MAD relaxed 96 shaken starts in cells of 1×1, 2×1, 1×2, 3×1 and 2×2, on the polar form's lattice. r²SCAN+rVV10 then roughly relaxed its lowest other forms, which can lead back to one that is listed above.", "r²SCAN+rVV10": [{"cell": "2×2", "energy_over_the_polar_form_meV_per_cell": 19.0, "space_group_within_0.1_A": "Cmm2", "size_of_its_step_V": 1.29, "thickness_A": 2.74}, {"cell": "2×2", "energy_over_the_polar_form_meV_per_cell": 5.0, "space_group_within_0.1_A": "P1", "size_of_its_step_V": 1.28, "thickness_A": 2.74}]}, "r²SCAN+rVV10_structure_relaxed_from_a_polar_start": {"cell_A": [[4.321, 0.0, 0.0], [0.0, 4.0311, 0.0], [0.0, 0.0, 17.0]], "fractional_positions": {"Ge": "0.0901 0.0000 0.5777", "Pb": "0.5786 0.5000 0.4196", "Se": "0.4866 0.5000 0.5804", "S": "0.0265 0.0000 0.4382"}}, "run_times": ["r²SCAN+rVV10 relaxation in VASP, 11 runs (4 atoms): 206 to 1,253 s each on 16 vCPUs (AMD EPYC, Intel Xeon).", "r²SCAN+rVV10 single point and bands in VASP (4 atoms): 152 s on 32 vCPUs (AMD EPYC).", "r²SCAN+rVV10 relaxation in VASP (4 atoms): 513 s on 8 vCPUs (AMD EPYC).", "r²SCAN+rVV10 elastic band in VASP, 2 runs (4 atoms): 1,597 to 2,112 s each on 32 vCPUs (AMD EPYC).", "r²SCAN+rVV10 Berry phases in VASP (4 atoms): 667 s on 32 vCPUs (AMD EPYC).", "r²SCAN relaxation in VASP, 10 runs (4 atoms): 124 to 961 s each on 16 vCPUs (AMD EPYC, Intel Xeon).", "r²SCAN single point and bands in VASP (4 atoms): 136 s on 32 vCPUs (Intel Xeon).", "r²SCAN relaxation in VASP (4 atoms): 374 s on 8 vCPUs (AMD EPYC).", "r²SCAN elastic band in VASP, 2 runs (4 atoms): 1,809 to 1,834 s each on 32 vCPUs (AMD EPYC).", "r²SCAN Berry phases in VASP (4 atoms): 566 s on 32 vCPUs (AMD EPYC).", "PBEsol relaxation in VASP, 9 runs (4 atoms): 62 to 578 s each on 8 vCPUs (AMD EPYC, Intel Xeon).", "PBEsol single point and bands in VASP (4 atoms): 119 s on 16 vCPUs (AMD EPYC).", "PBEsol single point and bands with spin–orbit coupling in VASP (4 atoms): 460 s on 32 vCPUs (AMD EPYC).", "PBEsol relaxation in VASP, 2 runs (4 atoms): 440 to 646 s each on 16 vCPUs (AMD EPYC).", "PBEsol elastic band in VASP, 2 runs (4 atoms): 352 to 1,867 s each on 32 vCPUs (AMD EPYC, Intel Xeon).", "PBEsol Berry phases in VASP (4 atoms): 282 s on 16 vCPUs (AMD EPYC).", "LDA relaxation in VASP, 9 runs (4 atoms): 111 to 486 s each on 8 vCPUs (AMD EPYC, Intel Xeon).", "LDA single point and bands in VASP (4 atoms): 122 s on 16 vCPUs (AMD EPYC).", "LDA relaxation in VASP, 2 runs (4 atoms): 318 to 402 s each on 16 vCPUs (AMD EPYC).", "LDA elastic band in VASP, 2 runs (4 atoms): 509 to 1,833 s each on 32 vCPUs (AMD EPYC).", "LDA Berry phases in VASP (4 atoms): 301 s on 16 vCPUs (Intel Xeon).", "HSE06 single point in VASP, 3 runs (4 atoms): 686 to 1,427 s each on 32 vCPUs (AMD EPYC, Intel Xeon).", "r²SCAN+rVV10 single points with spin in VASP, 2 runs (4 atoms): 649 to 956 s each on 16 vCPUs (AMD EPYC).", "HSE06 Berry phases in VASP (4 atoms): 926 s on 16 vCPUs (AMD EPYC).", "a search for other forms with the learned potential PET-MAD (16 atoms): 59 s on 16 vCPUs (AMD EPYC).", "r²SCAN+rVV10 relaxation in VASP, 2 runs (16 atoms): 1,064 to 1,191 s each on 32 vCPUs (AMD EPYC, Intel Xeon).", "r²SCAN+rVV10 single points in VASP (16 atoms): 260 s on 32 vCPUs (AMD EPYC)."]}